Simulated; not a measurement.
{"formula": "V3CSb", "space_group": "Cmcm", "property": "orbital make-up of the electronic states", "method": {"name": "r²SCAN, with Löwdin's projections of the states", "program": "our DFT code", "known_error": "In our tests on 61 crystals, our DFT code and VASP agreed within 0.05 eV on a centre and 1 point on a share nine times in ten, but another choice of orbitals often changes a share by 10 to 60% of itself, and typically moves a centre by 0.1 eV, or by 0.3 for an early metal's d and 0.7 for a metal's p."}, "notes": ["Our DFT code projects the states on free atoms' orbitals, made orthogonal by Löwdin's method, and our own script averages over energy, so counts and shares are approximate.", "A shell's centre is the mean energy of the middle 80% of its filled states, over all its element's atoms, and its marks are the means around their 10% and 90% points. Its count includes its share of the bonds, so a formally empty shell has one too.", "Energies are from the Fermi level, and states are counted down to −17 eV. A shell may have gaps between its marks, so its centre is a mean and needn't be a level. Weight in a distant band can pull a mark far out, and the centre too.", "Densities of states are of both spins, and are converged to about 5%, except beside narrow peaks and in dips. Those at the Fermi level are averaged over about 0.1 eV, so beside a steep edge they take in its tail.", "The rest of the states lies in shells that aren't named, such as most elements' outer s, or in no orbital, as between the atoms. Most metals' empty p shells aren't projected on, so their neighbours' counts and shares take in part of that weight.", "These states are calculated without spin–orbit coupling, which would split Sb 5p."], "caution": "The crystal's structure or ground state is in some doubt; see the notes after the results.", "values": {"filled_shells": {"V 3d": {"electrons_per_atom": 4.0, "centre_eV": -2.21, "lower_mark_eV": -5.7, "upper_mark_eV": -0.4}, "C 2p": {"electrons_per_atom": 3.4, "centre_eV": -4.49, "lower_mark_eV": -6.0, "upper_mark_eV": -3.2}, "Sb 5s": {"electrons_per_atom": 1.5, "centre_eV": -10.74, "lower_mark_eV": -12.2, "upper_mark_eV": -6.9}, "Sb 5p": {"electrons_per_atom": 3.6, "centre_eV": -4.36, "lower_mark_eV": -6.8, "upper_mark_eV": -2.3}}, "states_at_the_fermi_level_per_eV_per_atom": 0.61, "mean_states_per_eV_per_atom_in_ranges_from_the_fermi_level": {"−1.5 to 0 eV": 0.7, "−0.3 to 0 eV": 0.63, "0 to 0.3 eV": 0.76, "0 to 1.5 eV": 0.94}, "shares_at_the_fermi_level_percent": {"V 3d": 90, "Sb 5p": 4, "C 2p": 1, "Sb 5s": 1, "the rest": 4}, "states_at_the_fermi_level_per_eV_per_atom_of_its_element": {"V 3d": 0.92, "C 2p": 0.045, "Sb 5s": 0.016, "Sb 5p": 0.12}}, "structure": {"cell": {"a": 3.121, "b": 11.067, "c": 7.948}, "sites": [["V", "4c", 0, 0.0292, 0.25], ["V", "8f", 0, 0.3866, 0.0493], ["C", "4a", 0, 0, 0], ["Sb", "4c", 0, 0.7387, 0.25]], "relaxed_in": "r²SCAN", "starting_structure": "a calculated one from the Alexandria database"}, "ground_state": {"method": "r²SCAN", "program": "our DFT code", "energy_above_hull_meV_per_atom": 92, "magnetic_order": "antiferromagnetic"}, "notes_on_the_results": {"notes": ["Within 1.5 eV of the Fermi level the density of states, per eV and atom and averaged over about 0.1 eV, is highest (1.21) at the upper end of that range. Within 1.5 eV of the Fermi level it is lowest (0.61) at the Fermi level.", "The remaining notes are on the crystal's structure and ground state.", "Only some starts reach its moments, and DFT often gives such a metal moments that the real one lacks, so this one's may not be real."]}, "run_times": {"this_property": ["Our DFT code, r²SCAN single point with density of states (20 atoms, 220 k-points, 1,134-point k-mesh for the density of states, spin-polarised): 2.7 min on 16 vCPUs (AMD EPYC)."]}}